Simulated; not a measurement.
{"material": "amorphous La₀.₆Hf₀.₄O₁.₇ on 4H-SiC", "family": "amorphous insulators on GaN and silicon carbide", "design": {"channel": "4H-SiC", "host": "La", "guest": "Hf", "share": 0.4, "nitrogen": 0}, "what": "one periodic stack of partly crystallised La₀.₆Hf₀.₄O₁.₇ and 4H-SiC(0001), with two interfaces", "formula": "Hf13La20C120H24O68Si120", "method": "Quenched from the melt with the learned potential PET-MAD, and partly relaxed in r²SCAN with the channel's inner planes held. The barriers use this stack's line-up, HSE06 edges for the channel, and dielectric-dependent PBE0 edges for the vibrating glass. The channel is two mirrored halves, whose backs are capped with hydrogen and face each other across a gap.", "check_against_measurements": {"summary": "Barriers for holes were compared with 18 photoemission values from three groups, mostly of simple oxides on GaN. A change of insulator within one group's values was 0.63 eV off, against 1.03 eV for predicting no change, but among the metal oxides alone it was hardly better than predicting no change. Barriers for electrons failed the same check (1.6 eV off, no better than no change), and oxynitrides, the interface's own dipole and the other properties are unchecked.", "properties": {"barrier for holes": {"bar": "missed, with an error in a change of 0.63 eV, where 0.5 was allowed and predicting no change gives 1.03", "least_change_taken_as_resolved": "0.65 eV"}}, "failed": {"barrier for electrons": "an error in a change of 1.63 eV, against a bar of 0.50 and 1.60 for predicting no change"}}, "known_limit": "Against 12 measured cases on GaN and SiC, ten of this method's conduction edges were within about 0.8 eV, as often high as low. MgO's was about 3 eV too low, and that of an oxide of Al and Ti 1.5 eV too high. So a change in the barrier for electrons between insulators was no better than predicting none.", "caveats": ["By our own rule, a cell is partly crystallised if its cations' strongest Bragg peak is over half a perfect crystal's. Glassy ones have 0.15 to 0.4 of it, and some lie between.", "The hybrid's gaps of these glasses can miss those of real films by about 2 eV either way. Silica's is 9.9 eV against a measured 8.9 (Afanas'ev and Stesmans, 2000), and MgO's barriers on GaN are 2.3 eV for holes and 0.1 for electrons, against a measured 1.2 and 2.8 (Supardan and colleagues, 2019)."], "quench_ps": 13.8, "partly_crystallised": true, "strongest_bragg_peak_of_the_cations": 0.524, "barriers_ev": {"electrons": 0.682, "holes": 1.849}, "r2scan_gap_at_one_k_point_ev": 1.085, "largest_force_left_ev_angstrom": 0.094, "structure_from_learned_potential": {"lattice_angstrom": [[9.228, 5.328, 0.0], [-9.228, 5.328, 0.0], [0.0, 0.0, 45.61]], "sites_fractional": [["Si", 0.9983, 0.4987, 0.6005], ["Si", 0.1655, 0.8318, 0.6027], ["Si", 0.9947, 0.999, 0.6025], ["Si", 0.1559, 0.3271, 0.6008], ["Si", 0.3315, 0.6656, 0.6004], ["Si", 0.3314, 0.1686, 0.6025], ["Si", 0.496, 0.4947, 0.6015], ["Si", 0.6649, 0.8293, 0.6014], ["Si", 0.499, 0.9999, 0.5981], ["Si", 0.6661, 0.3299, 0.5991], ["Si", 0.8303, 0.6612, 0.601], ["Si", 0.8267, 0.1628, 0.5992], ["C", 0.1659, 0.6671, 0.587], ["C", 0.3297, 0.9995, 0.5878], ["C", 0.1624, 0.1634, 0.5876], ["C", 0.3286, 0.496, 0.5877], ["C", 0.4995, 0.8312, 0.5869], ["C", 0.498, 0.331, 0.5868], ["C", 0.6639, 0.6626, 0.5873], ["C", 0.8298, 0.9965, 0.5868], ["C", 0.6633, 0.1638, 0.5851], ["C", 0.8325, 0.4986, 0.5862], ["C", 0.9981, 0.8321, 0.5885], ["C", 0.9941, 0.331, 0.5862], ["Si", 0.1665, 0.667, 0.5458], ["Si", 0.3326, 1.0, 0.546], ["Si", 0.1659, 0.1658, 0.5462], ["Si", 0.3324, 0.499, 0.5461], ["Si", 0.5002, 0.8333, 0.5455], ["Si", 0.4992, 0.333, 0.5458], ["Si", 0.6662, 0.6658, 0.546], ["Si", 0.833, 0.9991, 0.5457], ["Si", 0.6659, 0.166, 0.5446], ["Si", 0.8334, 0.5002, 0.5454], ["Si", 0.9999, 0.8334, 0.5465], ["Si", 0.9992, 0.3331, 0.5454], ["C", 0.1667, 0.5, 0.532], ["C", 0.3333, 0.8333, 0.532], ["C", 0.1667, 1.0, 0.532], ["C", 0.3333, 0.3333, 0.532], ["C", 0.5, 0.6667, 0.532], ["C", 0.5, 0.1667, 0.532], ["C", 0.6667, 0.5, 0.532], ["C", 0.8333, 0.8333, 0.532], ["C", 0.6667, 1.0, 0.532], ["C", 0.8333, 0.3333, 0.532], ["C", 0.0, 0.6667, 0.532], ["C", 0.0, 0.1667, 0.532], ["Si", 0.1667, 0.5, 0.4904], ["Si", 0.3333, 0.8333, 0.4904], ["Si", 0.1667, 1.0, 0.4904], ["Si", 0.3333, 0.3333, 0.4904], ["Si", 0.5, 0.6667, 0.4904], ["Si", 0.5, 0.1667, 0.4904], ["Si", 0.6667, 0.5, 0.4904], ["Si", 0.8333, 0.8333, 0.4904], ["Si", 0.6667, 1.0, 0.4904], ["Si", 0.8333, 0.3333, 0.4904], ["Si", 0.0, 0.6667, 0.4904], ["Si", 0.0, 0.1667, 0.4904], ["C", 0.1667, 0.6667, 0.4766], ["C", 0.3333, 0.0, 0.4766], ["C", 0.1667, 0.1667, 0.4766], ["C", 0.3333, 0.5, 0.4766], ["C", 0.5, 0.8333, 0.4766], ["C", 0.5, 0.3333, 0.4766], ["C", 0.6667, 0.6667, 0.4766], ["C", 0.8333, 0.0, 0.4766], ["C", 0.6667, 0.1667, 0.4766], ["C", 0.8333, 0.5, 0.4766], ["C", 0.0, 0.8333, 0.4766], ["C", 0.0, 0.3333, 0.4766], ["Si", 0.1667, 0.6667, 0.4352], ["Si", 0.3333, 0.0, 0.4352], ["Si", 0.1667, 0.1667, 0.4352], ["Si", 0.3333, 0.5, 0.4352], ["Si", 0.5, 0.8333, 0.4352], ["Si", 0.5, 0.3333, 0.4352], ["Si", 0.6667, 0.6667, 0.4352], ["Si", 0.8333, 0.0, 0.4352], ["Si", 0.6667, 0.1667, 0.4352], ["Si", 0.8333, 0.5, 0.4352], ["Si", 0.0, 0.8333, 0.4352], ["Si", 0.0, 0.3333, 0.4352], ["C", 1.0, 0.5, 0.4215], ["C", 0.1667, 0.8333, 0.4215], ["C", 0.0, 0.0, 0.4215], ["C", 0.1667, 0.3333, 0.4215], ["C", 0.3333, 0.6667, 0.4215], ["C", 0.3333, 0.1667, 0.4215], ["C", 0.5, 0.5, 0.4215], ["C", 0.6667, 0.8333, 0.4215], ["C", 0.5, 1.0, 0.4215], ["C", 0.6667, 0.3333, 0.4215], ["C", 0.8333, 0.6667, 0.4215], ["C", 0.8333, 0.1667, 0.4215], ["Si", 1.0, 0.5, 0.38], ["Si", 0.1667, 0.8333, 0.38], ["Si", 0.0, 0.0, 0.38], ["Si", 0.1667, 0.3333, 0.38], ["Si", 0.3333, 0.6667, 0.38], ["Si", 0.3333, 0.1667, 0.38], ["Si", 0.5, 0.5, 0.38], ["Si", 0.6667, 0.8333, 0.38], ["Si", 0.5, 1.0, 0.38], ["Si", 0.6667, 0.3333, 0.38], ["Si", 0.8333, 0.6667, 0.38], ["Si", 0.8333, 0.1667, 0.38], ["C", 0.1667, 0.6667, 0.3662], ["C", 0.3333, 0.0, 0.3662], ["C", 0.1667, 0.1667, 0.3662], ["C", 0.3333, 0.5, 0.3662], ["C", 0.5, 0.8333, 0.3662], ["C", 0.5, 0.3333, 0.3662], ["C", 0.6667, 0.6667, 0.3662], ["C", 0.8333, 0.0, 0.3662], ["C", 0.6667, 0.1667, 0.3662], ["C", 0.8333, 0.5, 0.3662], ["C", 0.0, 0.8333, 0.3662], ["C", 0.0, 0.3333, 0.3662], ["H", 0.1667, 0.6667, 0.3427], ["H", 0.3333, 0.0, 0.3427], ["H", 0.1667, 0.1667, 0.3427], ["H", 0.3333, 0.5, 0.3427], ["H", 0.5, 0.8333, 0.3427], ["H", 0.5, 0.3333, 0.3427], ["H", 0.6667, 0.6667, 0.3427], ["H", 0.8333, 0.0, 0.3427], ["H", 0.6667, 0.1667, 0.3427], ["H", 0.8333, 0.5, 0.3427], ["H", 0.0, 0.8333, 0.3427], ["H", 0.0, 0.3333, 0.3427], ["Si", 0.0033, 0.5057, 0.0005], ["Si", 0.1688, 0.8405, 0.9991], ["Si", 0.0028, 0.005, 0.9984], ["Si", 0.169, 0.3369, 0.9999], ["Si", 0.3331, 0.6692, 0.0015], ["Si", 0.3369, 0.1741, 0.9987], ["Si", 0.4982, 0.5049, 0.0007], ["Si", 0.665, 0.8377, 0.9979], ["Si", 0.5026, 0.0089, 0.0007], ["Si", 0.6677, 0.3386, 0.9998], ["Si", 0.8354, 0.6725, 0.9988], ["Si", 0.8355, 0.1738, 0.0016], ["C", 0.1672, 0.6726, 0.0136], ["C", 0.3335, 0.0053, 0.0133], ["C", 0.168, 0.17, 0.0131], ["C", 0.3324, 0.5029, 0.0147], ["C", 0.5005, 0.8379, 0.0134], ["C", 0.5021, 0.3385, 0.0135], ["C", 0.6688, 0.6724, 0.0127], ["C", 0.8342, 0.0034, 0.0125], ["C", 0.669, 0.1736, 0.0145], ["C", 0.8356, 0.5054, 0.0131], ["C", 0.0012, 0.8378, 0.0128], ["C", 0.0033, 0.3395, 0.014], ["Si", 0.1666, 0.6679, 0.0553], ["Si", 0.3329, 0.0008, 0.0549], ["Si", 0.1668, 0.167, 0.0547], ["Si", 0.333, 0.5001, 0.0556], ["Si", 0.5005, 0.834, 0.055], ["Si", 0.5002, 0.3338, 0.055], ["Si", 0.6674, 0.6681, 0.0547], ["Si", 0.8334, 0.0, 0.0546], ["Si", 0.6669, 0.1679, 0.0556], ["Si", 0.8336, 0.501, 0.055], ["Si", 0.0002, 0.8342, 0.0547], ["Si", 0.0008, 0.3345, 0.0555], ["C", 0.1667, 0.5, 0.0689], ["C", 0.3333, 0.8333, 0.0689], ["C", 0.1667, 1.0, 0.0689], ["C", 0.3333, 0.3333, 0.0689], ["C", 0.5, 0.6667, 0.0689], ["C", 0.5, 0.1667, 0.0689], ["C", 0.6667, 0.5, 0.0689], ["C", 0.8333, 0.8333, 0.0689], ["C", 0.6667, 1.0, 0.0689], ["C", 0.8333, 0.3333, 0.0689], ["C", 0.0, 0.6667, 0.0689], ["C", 0.0, 0.1667, 0.0689], ["Si", 0.1667, 0.5, 0.1104], ["Si", 0.3333, 0.8333, 0.1104], ["Si", 0.1667, 1.0, 0.1104], ["Si", 0.3333, 0.3333, 0.1104], ["Si", 0.5, 0.6667, 0.1104], ["Si", 0.5, 0.1667, 0.1104], ["Si", 0.6667, 0.5, 0.1104], ["Si", 0.8333, 0.8333, 0.1104], ["Si", 0.6667, 1.0, 0.1104], ["Si", 0.8333, 0.3333, 0.1104], ["Si", 0.0, 0.6667, 0.1104], ["Si", 0.0, 0.1667, 0.1104], ["C", 0.1667, 0.6667, 0.1242], ["C", 0.3333, 0.0, 0.1242], ["C", 0.1667, 0.1667, 0.1242], ["C", 0.3333, 0.5, 0.1242], ["C", 0.5, 0.8333, 0.1242], ["C", 0.5, 0.3333, 0.1242], ["C", 0.6667, 0.6667, 0.1242], ["C", 0.8333, 0.0, 0.1242], ["C", 0.6667, 0.1667, 0.1242], ["C", 0.8333, 0.5, 0.1242], ["C", 0.0, 0.8333, 0.1242], ["C", 0.0, 0.3333, 0.1242], ["Si", 0.1667, 0.6667, 0.1656], ["Si", 0.3333, 0.0, 0.1656], ["Si", 0.1667, 0.1667, 0.1656], ["Si", 0.3333, 0.5, 0.1656], ["Si", 0.5, 0.8333, 0.1656], ["Si", 0.5, 0.3333, 0.1656], ["Si", 0.6667, 0.6667, 0.1656], ["Si", 0.8333, 0.0, 0.1656], ["Si", 0.6667, 0.1667, 0.1656], ["Si", 0.8333, 0.5, 0.1656], ["Si", 0.0, 0.8333, 0.1656], ["Si", 0.0, 0.3333, 0.1656], ["C", 1.0, 0.5, 0.1793], ["C", 0.1667, 0.8333, 0.1793], ["C", 0.0, 0.0, 0.1793], ["C", 0.1667, 0.3333, 0.1793], ["C", 0.3333, 0.6667, 0.1793], ["C", 0.3333, 0.1667, 0.1793], ["C", 0.5, 0.5, 0.1793], ["C", 0.6667, 0.8333, 0.1793], ["C", 0.5, 1.0, 0.1793], ["C", 0.6667, 0.3333, 0.1793], ["C", 0.8333, 0.6667, 0.1793], ["C", 0.8333, 0.1667, 0.1793], ["Si", 1.0, 0.5, 0.2208], ["Si", 0.1667, 0.8333, 0.2208], ["Si", 0.0, 0.0, 0.2208], ["Si", 0.1667, 0.3333, 0.2208], ["Si", 0.3333, 0.6667, 0.2208], ["Si", 0.3333, 0.1667, 0.2208], ["Si", 0.5, 0.5, 0.2208], ["Si", 0.6667, 0.8333, 0.2208], ["Si", 0.5, 1.0, 0.2208], ["Si", 0.6667, 0.3333, 0.2208], ["Si", 0.8333, 0.6667, 0.2208], ["Si", 0.8333, 0.1667, 0.2208], ["C", 0.1667, 0.6667, 0.2346], ["C", 0.3333, 0.0, 0.2346], ["C", 0.1667, 0.1667, 0.2346], ["C", 0.3333, 0.5, 0.2346], ["C", 0.5, 0.8333, 0.2346], ["C", 0.5, 0.3333, 0.2346], ["C", 0.6667, 0.6667, 0.2346], ["C", 0.8333, 0.0, 0.2346], ["C", 0.6667, 0.1667, 0.2346], ["C", 0.8333, 0.5, 0.2346], ["C", 0.0, 0.8333, 0.2346], ["C", 0.0, 0.3333, 0.2346], ["H", 0.1667, 0.6667, 0.2581], ["H", 0.3333, 0.0, 0.2581], ["H", 0.1667, 0.1667, 0.2581], ["H", 0.3333, 0.5, 0.2581], ["H", 0.5, 0.8333, 0.2581], ["H", 0.5, 0.3333, 0.2581], ["H", 0.6667, 0.6667, 0.2581], ["H", 0.8333, 0.0, 0.2581], ["H", 0.6667, 0.1667, 0.2581], ["H", 0.8333, 0.5, 0.2581], ["H", 0.0, 0.8333, 0.2581], ["H", 0.0, 0.3333, 0.2581], ["Hf", 0.3059, 0.4563, 0.8061], ["O", 0.8297, 0.6532, 0.6372], ["O", 0.7922, 0.6307, 0.8225], ["La", 0.3936, 0.8795, 0.8052], ["O", 0.2847, 0.343, 0.7691], ["O", 0.0211, 0.0693, 0.8971], ["La", 0.5843, 0.0921, 0.8693], ["La", 0.3042, 0.4843, 0.667], ["O", 0.8816, 0.3575, 0.8206], ["Hf", 0.9113, 0.1522, 0.6699], ["O", 0.6785, 0.3482, 0.9634], ["O", 0.716, 0.7388, 0.7527], ["O", 0.4888, 0.5094, 0.9654], ["O", 0.1255, 0.2766, 0.8192], ["O", 0.3979, 0.0718, 0.6859], ["O", 0.9768, 0.1244, 0.7577], ["O", 0.5978, 0.3306, 0.725], ["O", 0.325, 0.4872, 0.7187], ["O", 0.8537, 0.4829, 0.6932], ["O", 0.2171, 0.1249, 0.731], ["La", 0.6252, 0.5143, 0.9309], ["O", 0.1318, 0.3172, 0.6361], ["O", 0.6754, 0.3205, 0.6339], ["O", 0.3216, 0.6617, 0.9655], ["O", 0.1923, 0.6813, 0.6879], ["Hf", 0.0059, 0.6377, 0.6682], ["La", 0.4179, 0.8842, 0.6674], ["La", 0.8713, 0.9014, 0.8625], ["O", 0.5986, 0.0895, 0.8198], ["Hf", 0.4885, 0.6943, 0.874], ["O", 0.8391, 0.4818, 0.766], ["La", 0.8363, 0.0249, 0.9311], ["O", 0.6579, 0.8428, 0.9619], ["O", 0.9815, 0.0004, 0.6385], ["Hf", 0.6021, 0.5204, 0.8443], ["O", 0.175, 0.8541, 0.8329], ["Hf", 0.194, 0.7851, 0.8729], ["O", 0.3933, 0.8059, 0.8584], ["Hf", 0.1985, 0.4992, 0.9359], ["O", 0.0131, 0.3583, 0.9146], ["O", 0.0371, 0.4053, 0.7359], ["Hf", 0.1413, 0.2811, 0.734], ["O", 0.3408, 0.6741, 0.636], ["Hf", 0.8269, 0.3316, 0.9369], ["O", 0.1708, 0.8319, 0.6388], ["La", 0.5433, 0.5104, 0.7402], ["La", 0.8392, 0.1312, 0.8025], ["O", 0.8427, 0.6714, 0.9619], ["O", 0.841, 0.1905, 0.9657], ["O", 0.2638, 0.6066, 0.7928], ["O", 0.0885, 0.5825, 0.8557], ["Hf", 0.823, 0.3602, 0.7309], ["La", 0.6377, 0.3028, 0.7979], ["O", 0.7149, 0.1676, 0.911], ["La", 0.5819, 0.3558, 0.6719], ["O", 0.6418, 0.616, 0.8836], ["O", 0.6209, 0.6049, 0.69], ["Hf", 0.775, 0.7674, 0.6676], ["La", 0.2408, 0.6548, 0.7375], ["O", 0.0095, 0.5096, 0.9631], ["O", 0.3412, 0.1815, 0.9631], ["O", 0.6307, 0.7571, 0.8383], ["O", 0.6976, 0.1733, 0.7568], ["O", 0.0382, 0.8081, 0.8991], ["O", 0.8396, 0.5044, 0.9156], ["La", 0.1635, 0.0374, 0.6769], ["O", 0.3313, 0.1748, 0.6378], ["O", 0.811, 0.1545, 0.6343], ["O", 0.969, 0.7964, 0.6837], ["O", 0.171, 0.3446, 0.9639], ["O", 0.6638, 0.8181, 0.637], ["O", 0.0063, 0.0056, 0.9621], ["O", 0.0042, 0.5096, 0.6358], ["O", 0.6285, 0.8737, 0.8965], ["La", 0.4246, 0.075, 0.7368], ["O", 0.5342, 0.5289, 0.7977], ["La", 0.4412, 0.8595, 0.933], ["O", 0.8229, 0.9552, 0.6883], ["O", 0.1798, 0.6723, 0.9155], ["La", 0.157, 0.0794, 0.7859], ["O", 0.3653, 0.569, 0.9082], ["O", 0.9047, 0.9315, 0.8093], ["O", 0.3952, 0.133, 0.786], ["Hf", 0.0092, 0.6816, 0.9343], ["La", 0.0243, 0.3376, 0.8628], ["O", 0.4891, 0.4841, 0.6371], ["O", 0.3489, 0.9756, 0.8963], ["O", 0.6291, 0.89, 0.785], ["La", 0.1985, 0.0558, 0.9262], ["O", 0.163, 0.8396, 0.9622], ["O", 0.3929, 0.4989, 0.8477], ["O", 0.8048, 0.1919, 0.7], ["O", 0.4742, 0.8721, 0.7166], ["O", 0.5799, 0.3284, 0.8482], ["Hf", 0.7109, 0.7616, 0.7963], ["O", 0.8349, 0.0992, 0.8539], ["La", 0.7168, 0.9677, 0.7344], ["La", 0.9959, 0.6003, 0.8096], ["O", 0.2511, 0.8454, 0.7626], ["O", 0.1091, 0.2395, 0.6898], ["O", 0.5089, 0.0244, 0.9655]]}, "structure_after_r2scan": {"lattice_angstrom": [[9.228, 5.328, 0.0], [-9.228, 5.328, 0.0], [0.0, 0.0, 45.61]], "sites_fractional": [["Si", 0.9978, 0.4959, 0.6006], ["Si", 0.1646, 0.8275, 0.603], ["Si", 0.9962, 0.9964, 0.6026], ["Si", 0.1544, 0.3239, 0.6011], ["Si", 0.3291, 0.6608, 0.601], ["Si", 0.3327, 0.1694, 0.6029], ["Si", 0.4973, 0.4931, 0.6019], ["Si", 0.6674, 0.8277, 0.6023], ["Si", 0.4985, 0.9985, 0.5921], ["Si", 0.6666, 0.3294, 0.5992], ["Si", 0.8314, 0.659, 0.6009], ["Si", 0.8275, 0.1594, 0.6], ["C", 0.1659, 0.6645, 0.5872], ["C", 0.3299, 0.9981, 0.5884], ["C", 0.1635, 0.162, 0.5879], ["C", 0.3285, 0.4934, 0.5881], ["C", 0.4995, 0.8298, 0.5879], ["C", 0.4987, 0.3297, 0.587], ["C", 0.6643, 0.6615, 0.5877], ["C", 0.8306, 0.9944, 0.5872], ["C", 0.6651, 0.163, 0.5851], ["C", 0.8326, 0.4965, 0.5862], ["C", 0.999, 0.8302, 0.5886], ["C", 0.9932, 0.3281, 0.5865], ["Si", 0.1658, 0.6659, 0.546], ["Si", 0.3317, 0.9999, 0.5453], ["Si", 0.1661, 0.166, 0.5464], ["Si", 0.3317, 0.498, 0.5463], ["Si", 0.5004, 0.8323, 0.545], ["Si", 0.4994, 0.3332, 0.5459], ["Si", 0.6667, 0.6657, 0.5462], ["Si", 0.8336, 0.9986, 0.546], ["Si", 0.6673, 0.1668, 0.5441], ["Si", 0.8333, 0.5, 0.5455], ["Si", 0.9997, 0.8326, 0.5466], ["Si", 0.999, 0.3324, 0.5456], ["C", 0.1667, 0.5, 0.532], ["C", 0.3333, 0.8333, 0.532], ["C", 0.1667, 1.0, 0.532], ["C", 0.3333, 0.3333, 0.532], ["C", 0.5, 0.6667, 0.532], ["C", 0.5, 0.1667, 0.532], ["C", 0.6667, 0.5, 0.532], ["C", 0.8333, 0.8333, 0.532], ["C", 0.6667, 1.0, 0.532], ["C", 0.8333, 0.3333, 0.532], ["C", 0.0, 0.6667, 0.532], ["C", 0.0, 0.1667, 0.532], ["Si", 0.1667, 0.5, 0.4904], ["Si", 0.3333, 0.8333, 0.4904], ["Si", 0.1667, 1.0, 0.4904], ["Si", 0.3333, 0.3333, 0.4904], ["Si", 0.5, 0.6667, 0.4904], ["Si", 0.5, 0.1667, 0.4904], ["Si", 0.6667, 0.5, 0.4904], ["Si", 0.8333, 0.8333, 0.4904], ["Si", 0.6667, 1.0, 0.4904], ["Si", 0.8333, 0.3333, 0.4904], ["Si", 0.0, 0.6667, 0.4904], ["Si", 0.0, 0.1667, 0.4904], ["C", 0.1667, 0.6667, 0.4766], ["C", 0.3333, 0.0, 0.4766], ["C", 0.1667, 0.1667, 0.4766], ["C", 0.3333, 0.5, 0.4766], ["C", 0.5, 0.8333, 0.4766], ["C", 0.5, 0.3333, 0.4766], ["C", 0.6667, 0.6667, 0.4766], ["C", 0.8333, 0.0, 0.4766], ["C", 0.6667, 0.1667, 0.4766], ["C", 0.8333, 0.5, 0.4766], ["C", 0.0, 0.8333, 0.4766], ["C", 0.0, 0.3333, 0.4766], ["Si", 0.1667, 0.6667, 0.4352], ["Si", 0.3333, 0.0, 0.4352], ["Si", 0.1667, 0.1667, 0.4352], ["Si", 0.3333, 0.5, 0.4352], ["Si", 0.5, 0.8333, 0.4352], ["Si", 0.5, 0.3333, 0.4352], ["Si", 0.6667, 0.6667, 0.4352], ["Si", 0.8333, 0.0, 0.4352], ["Si", 0.6667, 0.1667, 0.4352], ["Si", 0.8333, 0.5, 0.4352], ["Si", 0.0, 0.8333, 0.4352], ["Si", 0.0, 0.3333, 0.4352], ["C", 1.0, 0.5, 0.4215], ["C", 0.1667, 0.8333, 0.4215], ["C", 0.0, 0.0, 0.4215], ["C", 0.1667, 0.3333, 0.4215], ["C", 0.3333, 0.6667, 0.4215], ["C", 0.3333, 0.1667, 0.4215], ["C", 0.5, 0.5, 0.4215], ["C", 0.6667, 0.8333, 0.4215], ["C", 0.5, 1.0, 0.4215], ["C", 0.6667, 0.3333, 0.4215], ["C", 0.8333, 0.6667, 0.4215], ["C", 0.8333, 0.1667, 0.4215], ["Si", 1.0, 0.5, 0.38], ["Si", 0.1667, 0.8333, 0.38], ["Si", 0.0, 0.0, 0.38], ["Si", 0.1667, 0.3333, 0.38], ["Si", 0.3333, 0.6667, 0.38], ["Si", 0.3333, 0.1667, 0.38], ["Si", 0.5, 0.5, 0.38], ["Si", 0.6667, 0.8333, 0.38], ["Si", 0.5, 1.0, 0.38], ["Si", 0.6667, 0.3333, 0.38], ["Si", 0.8333, 0.6667, 0.38], ["Si", 0.8333, 0.1667, 0.38], ["C", 0.1667, 0.6667, 0.3662], ["C", 0.3333, 0.0, 0.3662], ["C", 0.1667, 0.1667, 0.3662], ["C", 0.3333, 0.5, 0.3662], ["C", 0.5, 0.8333, 0.3662], ["C", 0.5, 0.3333, 0.3662], ["C", 0.6667, 0.6667, 0.3662], ["C", 0.8333, 0.0, 0.3662], ["C", 0.6667, 0.1667, 0.3662], ["C", 0.8333, 0.5, 0.3662], ["C", 0.0, 0.8333, 0.3662], ["C", 0.0, 0.3333, 0.3662], ["H", 0.1667, 0.6667, 0.3427], ["H", 0.3333, 0.0, 0.3427], ["H", 0.1667, 0.1667, 0.3427], ["H", 0.3333, 0.5, 0.3427], ["H", 0.5, 0.8333, 0.3427], ["H", 0.5, 0.3333, 0.3427], ["H", 0.6667, 0.6667, 0.3427], ["H", 0.8333, 0.0, 0.3427], ["H", 0.6667, 0.1667, 0.3427], ["H", 0.8333, 0.5, 0.3427], ["H", 0.0, 0.8333, 0.3427], ["H", 0.0, 0.3333, 0.3427], ["Si", 0.0035, 0.5031, 0.0006], ["Si", 0.1679, 0.8378, 0.9994], ["Si", 0.0042, 0.0037, 0.999], ["Si", 0.1695, 0.3357, 0.0006], ["Si", 0.334, 0.6678, 0.0016], ["Si", 0.3376, 0.1736, 0.999], ["Si", 0.4991, 0.5047, 0.0009], ["Si", 0.6671, 0.8382, 0.9986], ["Si", 0.5004, 0.005, 0.0006], ["Si", 0.6685, 0.3357, 0.0001], ["Si", 0.8359, 0.6704, 0.9989], ["Si", 0.8358, 0.171, 0.0019], ["C", 0.1676, 0.6707, 0.0136], ["C", 0.333, 0.0038, 0.0134], ["C", 0.1691, 0.1693, 0.0135], ["C", 0.3333, 0.5021, 0.0151], ["C", 0.5008, 0.8363, 0.0136], ["C", 0.5034, 0.338, 0.0136], ["C", 0.6699, 0.6718, 0.0128], ["C", 0.8359, 0.0027, 0.0131], ["C", 0.6681, 0.1699, 0.0143], ["C", 0.836, 0.5034, 0.0131], ["C", 0.0011, 0.8358, 0.0131], ["C", 0.003, 0.3374, 0.0143], ["Si", 0.1665, 0.6674, 0.0552], ["Si", 0.3326, 0.0004, 0.0548], ["Si", 0.167, 0.1668, 0.0548], ["Si", 0.3331, 0.5, 0.0557], ["Si", 0.5003, 0.8337, 0.055], ["Si", 0.5005, 0.3337, 0.055], ["Si", 0.6677, 0.6679, 0.0546], ["Si", 0.8338, 0.9999, 0.0548], ["Si", 0.6665, 0.1672, 0.0554], ["Si", 0.8337, 0.5006, 0.0549], ["Si", 1.0, 0.8337, 0.0547], ["Si", 0.0008, 0.3343, 0.0555], ["C", 0.1667, 0.5, 0.0689], ["C", 0.3333, 0.8333, 0.0689], ["C", 0.1667, 1.0, 0.0689], ["C", 0.3333, 0.3333, 0.0689], ["C", 0.5, 0.6667, 0.0689], ["C", 0.5, 0.1667, 0.0689], ["C", 0.6667, 0.5, 0.0689], ["C", 0.8333, 0.8333, 0.0689], ["C", 0.6667, 1.0, 0.0689], ["C", 0.8333, 0.3333, 0.0689], ["C", 0.0, 0.6667, 0.0689], ["C", 0.0, 0.1667, 0.0689], ["Si", 0.1667, 0.5, 0.1104], ["Si", 0.3333, 0.8333, 0.1104], ["Si", 0.1667, 1.0, 0.1104], ["Si", 0.3333, 0.3333, 0.1104], ["Si", 0.5, 0.6667, 0.1104], ["Si", 0.5, 0.1667, 0.1104], ["Si", 0.6667, 0.5, 0.1104], ["Si", 0.8333, 0.8333, 0.1104], ["Si", 0.6667, 1.0, 0.1104], ["Si", 0.8333, 0.3333, 0.1104], ["Si", 0.0, 0.6667, 0.1104], ["Si", 0.0, 0.1667, 0.1104], ["C", 0.1667, 0.6667, 0.1242], ["C", 0.3333, 0.0, 0.1242], ["C", 0.1667, 0.1667, 0.1242], ["C", 0.3333, 0.5, 0.1242], ["C", 0.5, 0.8333, 0.1242], ["C", 0.5, 0.3333, 0.1242], ["C", 0.6667, 0.6667, 0.1242], ["C", 0.8333, 0.0, 0.1242], ["C", 0.6667, 0.1667, 0.1242], ["C", 0.8333, 0.5, 0.1242], ["C", 0.0, 0.8333, 0.1242], ["C", 0.0, 0.3333, 0.1242], ["Si", 0.1667, 0.6667, 0.1656], ["Si", 0.3333, 0.0, 0.1656], ["Si", 0.1667, 0.1667, 0.1656], ["Si", 0.3333, 0.5, 0.1656], ["Si", 0.5, 0.8333, 0.1656], ["Si", 0.5, 0.3333, 0.1656], ["Si", 0.6667, 0.6667, 0.1656], ["Si", 0.8333, 0.0, 0.1656], ["Si", 0.6667, 0.1667, 0.1656], ["Si", 0.8333, 0.5, 0.1656], ["Si", 0.0, 0.8333, 0.1656], ["Si", 0.0, 0.3333, 0.1656], ["C", 1.0, 0.5, 0.1793], ["C", 0.1667, 0.8333, 0.1793], ["C", 0.0, 0.0, 0.1793], ["C", 0.1667, 0.3333, 0.1793], ["C", 0.3333, 0.6667, 0.1793], ["C", 0.3333, 0.1667, 0.1793], ["C", 0.5, 0.5, 0.1793], ["C", 0.6667, 0.8333, 0.1793], ["C", 0.5, 1.0, 0.1793], ["C", 0.6667, 0.3333, 0.1793], ["C", 0.8333, 0.6667, 0.1793], ["C", 0.8333, 0.1667, 0.1793], ["Si", 1.0, 0.5, 0.2208], ["Si", 0.1667, 0.8333, 0.2208], ["Si", 0.0, 0.0, 0.2208], ["Si", 0.1667, 0.3333, 0.2208], ["Si", 0.3333, 0.6667, 0.2208], ["Si", 0.3333, 0.1667, 0.2208], ["Si", 0.5, 0.5, 0.2208], ["Si", 0.6667, 0.8333, 0.2208], ["Si", 0.5, 1.0, 0.2208], ["Si", 0.6667, 0.3333, 0.2208], ["Si", 0.8333, 0.6667, 0.2208], ["Si", 0.8333, 0.1667, 0.2208], ["C", 0.1667, 0.6667, 0.2346], ["C", 0.3333, 0.0, 0.2346], ["C", 0.1667, 0.1667, 0.2346], ["C", 0.3333, 0.5, 0.2346], ["C", 0.5, 0.8333, 0.2346], ["C", 0.5, 0.3333, 0.2346], ["C", 0.6667, 0.6667, 0.2346], ["C", 0.8333, 0.0, 0.2346], ["C", 0.6667, 0.1667, 0.2346], ["C", 0.8333, 0.5, 0.2346], ["C", 0.0, 0.8333, 0.2346], ["C", 0.0, 0.3333, 0.2346], ["H", 0.1667, 0.6667, 0.2581], ["H", 0.3333, 0.0, 0.2581], ["H", 0.1667, 0.1667, 0.2581], ["H", 0.3333, 0.5, 0.2581], ["H", 0.5, 0.8333, 0.2581], ["H", 0.5, 0.3333, 0.2581], ["H", 0.6667, 0.6667, 0.2581], ["H", 0.8333, 0.0, 0.2581], ["H", 0.6667, 0.1667, 0.2581], ["H", 0.8333, 0.5, 0.2581], ["H", 0.0, 0.8333, 0.2581], ["H", 0.0, 0.3333, 0.2581], ["Hf", 0.3169, 0.4388, 0.8053], ["O", 0.8326, 0.6483, 0.6369], ["O", 0.8005, 0.603, 0.8221], ["La", 0.411, 0.8654, 0.8056], ["O", 0.2969, 0.3271, 0.768], ["O", 0.0404, 0.0658, 0.8979], ["La", 0.5898, 0.094, 0.8689], ["La", 0.3063, 0.4723, 0.6665], ["O", 0.8964, 0.3427, 0.8219], ["Hf", 0.9246, 0.1409, 0.6681], ["O", 0.6809, 0.3408, 0.9637], ["O", 0.7316, 0.7259, 0.7533], ["O", 0.4912, 0.5122, 0.9657], ["O", 0.1408, 0.2582, 0.8191], ["O", 0.4171, 0.0625, 0.6845], ["O", 0.9902, 0.1087, 0.7576], ["O", 0.6114, 0.3196, 0.7252], ["O", 0.3356, 0.4738, 0.7179], ["O", 0.868, 0.476, 0.6936], ["O", 0.2302, 0.1061, 0.7301], ["La", 0.6236, 0.4995, 0.9324], ["O", 0.1254, 0.3096, 0.6365], ["O", 0.677, 0.3123, 0.6337], ["O", 0.3246, 0.6595, 0.9655], ["O", 0.2024, 0.678, 0.6884], ["Hf", 0.0151, 0.6323, 0.6685], ["La", 0.4386, 0.8731, 0.6688], ["La", 0.8927, 0.8905, 0.8637], ["O", 0.6137, 0.0774, 0.8199], ["Hf", 0.5032, 0.6807, 0.8743], ["O", 0.8608, 0.4666, 0.766], ["La", 0.8508, 0.0254, 0.9309], ["O", 0.6645, 0.8499, 0.9628], ["O", 0.9847, 0.9962, 0.6388], ["Hf", 0.6094, 0.5014, 0.844], ["O", 0.19, 0.8393, 0.833], ["Hf", 0.2074, 0.7743, 0.8734], ["O", 0.4109, 0.7985, 0.8601], ["Hf", 0.2035, 0.4956, 0.9361], ["O", 0.0155, 0.3467, 0.9152], ["O", 0.0524, 0.3911, 0.7359], ["Hf", 0.1533, 0.2659, 0.7334], ["O", 0.3412, 0.6682, 0.6365], ["Hf", 0.8291, 0.3226, 0.9367], ["O", 0.1735, 0.8288, 0.639], ["La", 0.5563, 0.4998, 0.7401], ["La", 0.8565, 0.1168, 0.804], ["O", 0.8434, 0.6659, 0.962], ["O", 0.8427, 0.185, 0.9661], ["O", 0.274, 0.59, 0.7928], ["O", 0.1063, 0.5697, 0.8568], ["Hf", 0.8381, 0.3468, 0.7302], ["La", 0.6573, 0.2919, 0.7972], ["O", 0.711, 0.1512, 0.9123], ["La", 0.5868, 0.3468, 0.6719], ["O", 0.6396, 0.5836, 0.884], ["O", 0.6317, 0.5941, 0.6902], ["Hf", 0.7801, 0.7582, 0.6675], ["La", 0.2491, 0.6408, 0.7378], ["O", 0.01, 0.5043, 0.9631], ["O", 0.3446, 0.1835, 0.9634], ["O", 0.6488, 0.7388, 0.8392], ["O", 0.7117, 0.1597, 0.7562], ["O", 0.0445, 0.7982, 0.898], ["O", 0.8414, 0.4953, 0.9158], ["La", 0.1748, 0.0227, 0.6767], ["O", 0.3349, 0.1747, 0.6384], ["O", 0.8064, 0.1435, 0.6351], ["O", 0.9724, 0.7866, 0.6841], ["O", 0.1725, 0.3443, 0.9649], ["O", 0.663, 0.816, 0.6381], ["O", 0.0107, 0.0042, 0.9629], ["O", 0.0056, 0.5044, 0.6359], ["O", 0.6513, 0.8484, 0.8982], ["La", 0.4395, 0.0628, 0.7364], ["O", 0.5449, 0.5146, 0.7973], ["La", 0.462, 0.8539, 0.9329], ["O", 0.8294, 0.9449, 0.688], ["O", 0.186, 0.6677, 0.9165], ["La", 0.1704, 0.0586, 0.7846], ["O", 0.368, 0.5571, 0.9078], ["O", 0.9224, 0.9127, 0.8099], ["O", 0.4124, 0.1225, 0.7852], ["Hf", 0.0104, 0.6731, 0.9341], ["La", 0.0468, 0.3245, 0.8637], ["O", 0.4929, 0.4811, 0.6375], ["O", 0.3597, 0.9685, 0.8963], ["O", 0.6477, 0.8766, 0.7862], ["La", 0.2097, 0.0428, 0.9274], ["O", 0.1577, 0.8328, 0.9627], ["O", 0.401, 0.4852, 0.8472], ["O", 0.8271, 0.1849, 0.7], ["O", 0.4875, 0.8578, 0.7167], ["O", 0.5838, 0.3071, 0.848], ["Hf", 0.7274, 0.7456, 0.7969], ["O", 0.8555, 0.088, 0.8553], ["La", 0.7369, 0.9569, 0.7351], ["La", 0.0147, 0.586, 0.8104], ["O", 0.2649, 0.8325, 0.7636], ["O", 0.1219, 0.2221, 0.6892], ["O", 0.4985, 0.0123, 0.9653]]}, "definitions": "The barrier for holes is the channel's valence edge less the insulator's, and that for electrons is the insulator's conduction edge less the channel's. By our own rule, the glass's valence edge passes over one filled level for every 20 anions, which in oxides usually puts it 0.2 to 0.7 eV under the highest, and with nitrogen can put it further. Its conduction edge passes over up to as many empty levels that are spread over fewer than ten atoms.", "run_times": ["r²SCAN and HSE06 on the channel's crystal (8 atoms): 8 s on 16 vCPUs (Intel Xeon).", "melt, quench and vibrations of the glass with PET-MAD, 6 runs (100 atoms): 1,805 to 3,463 s each on 4 vCPUs (AMD EPYC).", "r²SCAN relaxation of the glass in the DFT code, 6 runs (100 atoms): 272 to 474 s each on 16 vCPUs (AMD EPYC, Intel Xeon).", "levels of the glass in the DFT code, once with HSE06 and twice with dielectric-dependent PBE0, 6 runs (100 atoms): 453 to 999 s each on 16 vCPUs (AMD EPYC, Intel Xeon).", "melt and quench of the insulator on the channel with PET-MAD, 10 runs (269 atoms): 678 to 1,747 s each on 16 vCPUs (AMD EPYC, Intel Xeon).", "r²SCAN relaxation of the stack in the DFT code, 10 runs (365 atoms): 218 to 701 s each on 16 vCPUs (AMD EPYC, Intel Xeon)."]}